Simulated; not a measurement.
{"formula": "V6O5F19", "space_group": "P1", "property": "Bader charges", "method": {"name": "r²SCAN+U+rVV10 (U = 1 eV on V), with Bader's analysis of the density", "program": "our DFT code", "known_error": "In our tests on over 100 crystals, our DFT code's and VASP's mean charges of an element differed by 0.01 e in the median, and by about 0.3 e at most, in perchlorates, where our DFT code's match a calculation with all the electrons."}, "notes": ["Sites are numbered by element in the order of the structure's list, and are given only where an element's atoms differ by 0.05 e or more.", "A Bader charge is not an oxidation state: in a salt it's usually smaller, and in an alloy it also counts how the atoms share the space.", "Our own script averages the atoms' charges, and gives any maximum of the density on a bond between two like atoms of a non-metal or metalloid to those atoms.", "The remaining notes are on the crystal's structure and ground state.", "In our tests on five chlorides and bromides, the gap in r²SCAN with a U was up to 1.5 eV too narrow. We have tested no fluoride, whose gap may be several eV too narrow.", "r²SCAN+U+rVV10 can choose the wrong magnetic order, or give one to a crystal that really has none.", "A U can give moments to a compound with one d electron that really has none, as it does the metal SrVO₃, and VO₂, whose ions really pair."], "caution": "The crystal's structure or ground state is in some doubt; see the notes after the results.", "structure": {"cell": {"a": 5.505, "b": 5.507, "c": 12.138, "alpha": 76.91, "beta": 89.42, "gamma": 87.35}, "sites": [["V", "1a", 0, 0, 0], ["V", "1a", -0.0109, 0.5646, 0.6659], ["V", "1a", 0.4604, 0.0357, 0.6658], ["V", "1a", 0.458, 0.7139, 0.3335], ["V", "1a", 0.5542, 0.5077, 0.9999], ["V", "1a", 0.9579, 0.2144, 0.3334], ["O", "1a", 0.2624, 0.835, 0.6657], ["O", "1a", 0.2658, 0.5132, 0.3334], ["O", "1a", 0.7529, 0.7093, 0.9997], ["O", "1a", 0.764, 0.0153, 0.3332], ["O", "1a", 0.789, 0.2107, 1.0005], ["F", "1a", 0.0141, 0.9879, 0.8581], ["F", "1a", 0.0253, 0.3268, 0.191], ["F", "1a", 0.0226, 0.6704, 0.5212], ["F", "1a", 0.2524, 0.318, 0.6646], ["F", "1a", 0.251, 0.9956, 0.3352], ["F", "1a", 0.2731, 0.6791, -0.0008], ["F", "1a", 0.2622, 0.1664, 0], ["F", "1a", 0.5229, 0.4927, 0.8591], ["F", "1a", 0.519, 0.1609, 0.5239], ["F", "1a", 0.5183, 0.8332, 0.1909], ["F", "1a", 0.5144, 0.0222, 0.8077], ["F", "1a", 0.5213, 0.3542, 0.1409], ["F", "1a", 0.5241, 0.6855, 0.476], ["F", "1a", 0.7643, 0.3413, 0.6663], ["F", "1a", 0.7526, 0.4992, 0.3315], ["F", "1a", 0.7456, 0.8288, 0.6673], ["F", "1a", 1.0159, 0.8438, 0.1416], ["F", "1a", 1.027, 0.5218, 0.8105], ["F", "1a", 1.0194, 0.1904, 0.476]], "relaxed_in": "r²SCAN+U+rVV10 (U = 1 eV on V)", "starting_structure": "a calculated one from the Materials Project"}, "values": {"mean_charges_e": {"V": 2.48, "O": -0.74, "F": -0.59}, "charges_of_unlike_sites_e": {"V1": 2.5, "V2": 2.43, "V3": 2.51, "V4": 2.48, "V5": 2.49, "V6": 2.48, "O1": -0.75, "O2": -0.69, "O3": -0.77, "O4": -0.69, "O5": -0.8, "F1": -0.55, "F2": -0.56, "F3": -0.56, "F4": -0.67, "F5": -0.67, "F6": -0.62, "F7": -0.58, "F8": -0.55, "F9": -0.55, "F10": -0.56, "F11": -0.55, "F12": -0.56, "F13": -0.56, "F14": -0.63, "F15": -0.67, "F16": -0.67, "F17": -0.55, "F18": -0.56, "F19": -0.56}, "mean_basin_volumes_Å3": {"V": 6.4, "O": 13.7, "F": 13.2}}, "ground_state": {"method": "r²SCAN+U+rVV10", "program": "our DFT code", "energy_above_hull_meV_per_atom": 19, "magnetic_order": "antiferromagnetic"}, "notes_on_the_results": {"notes": ["The remaining notes are on the crystal's structure and ground state.", "The crystal's relaxation moved far from the starting structure."]}, "run_times": {"this_property": ["Our DFT code, r²SCAN+U+rVV10 single point with Bader charges (60 atoms, 75 k-points, spin-polarised): 16 min on 16 vCPUs (Intel Xeon)."]}}